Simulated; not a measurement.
{"formula": "LaTaON2", "space_group": "Fmmm", "property": "Seebeck coefficient against doping and temperature", "of": {"carriers": "holes"}, "method": {"name": "Boltzmann equation at a constant relaxation time, on HSE06's bands with spin–orbit coupling, as our own script fitted them to its levels and r²SCAN's", "program": "The DFT code and BoltzTraP2 26.3.1", "known_error": "In our tests on 16 doped crystals with gaps under 1 eV in r²SCAN, it missed 66 measured coefficients by 20 μV/K in the median, and nine in ten by under 70."}, "notes": ["BoltzTraP2 interpolated the bands from 611 k-points that symmetry leaves distinct, and misses further points near the edges by about 1 meV.", "Each mass is that of one parabolic band with as many holes and the same conductivity or Seebeck coefficient.", "The values without an axis are for grains of all orientations side by side.", "While one sign of carrier conducts, the coefficient depends on how the relaxation time changes with energy, and not on its length. The second set of values has scattering in proportion to the density of states, which in doped crystals missed measurements by more, nearly always falling short, and sometimes had the wrong sign.", "Doping only moves the Fermi level in the static crystal's bands, which is crude at 10²¹ per cm³. Phonon drag and polarons are left out, and whether the crystal can be so doped or so heated isn't calculated."], "caution": "Some of these results are doubtful; see the notes after them.", "structure": {"cell": {"a": 7.911, "b": 8.031, "c": 8.268}, "sites": [["La", "8i", 0, 0, 0.2459], ["Ta", "8e", 0.25, 0.25, 0], ["O", "8h", 0, 0.3103, 0], ["N", "8f", 0.25, 0.25, 0.25], ["N", "8g", 0.1901, 0, 0]], "relaxed_in": "r²SCAN", "starting_structure": "a calculated one from the Materials Project"}, "values": {"net_doping_per_cm3": [1e+18, 1e+19, 1e+20, 1e+21], "seebeck_coefficient_microvolt_per_K": {"300 K": [637, 439, 242, 70], "600 K": [711, 512, 315, 132], "900 K": [758, 561, 363, 175]}, "seebeck_coefficient_with_scattering_by_density_of_states_microvolt_per_K": {"300 K": [610, 412, 218, 50], "600 K": [678, 480, 283, 97], "900 K": [716, 520, 322, 132]}, "seebeck_coefficient_by_axis_microvolt_per_K": {"a": {"300 K": [644, 445, 245, 71], "600 K": [711, 512, 314, 128], "900 K": [752, 555, 357, 165]}, "b": {"300 K": [634, 436, 239, 70], "600 K": [709, 511, 314, 132], "900 K": [760, 562, 364, 178]}, "c": {"300 K": [639, 441, 244, 71], "600 K": [712, 514, 316, 131], "900 K": [758, 561, 363, 174]}}, "conductivity_over_relaxation_time_1e18_per_ohm_m_s": {"300 K": [0.018, 0.18, 1.9, 21], "600 K": [0.02, 0.2, 2.0, 21], "900 K": [0.021, 0.21, 2.1, 22]}, "conductivity_over_relaxation_time_by_axis_1e18_per_ohm_m_s": {"a": {"300 K": [0.0033, 0.033, 0.35, 4.1], "600 K": [0.0038, 0.038, 0.39, 4.1], "900 K": [0.0039, 0.039, 0.39, 4.0]}, "b": {"300 K": [0.026, 0.26, 2.6, 29], "600 K": [0.028, 0.28, 2.8, 30], "900 K": [0.029, 0.29, 2.9, 30]}, "c": {"300 K": [0.025, 0.25, 2.6, 30], "600 K": [0.028, 0.29, 2.9, 31], "900 K": [0.03, 0.3, 3.0, 31]}}, "undoped_seebeck_coefficient_microvolt_per_K": {"900 K": -560}, "undoped_seebeck_coefficient_with_scattering_by_density_of_states_microvolt_per_K": {"900 K": -794}, "undoped_seebeck_coefficient_by_axis_microvolt_per_K": {"a": {"900 K": -774}, "b": {"900 K": -493}, "c": {"900 K": -577}}, "undoped_conductivity_over_relaxation_time_1e18_per_ohm_m_s": {"900 K": 0.00098}, "undoped_conductivity_over_relaxation_time_by_axis_1e18_per_ohm_m_s": {"a": {"900 K": 0.00027}, "b": {"900 K": 0.0012}, "c": {"900 K": 0.0014}}, "undoped_carriers_of_each_sign_per_cm3": {"900 K": 1.1e+16}, "fermi_level_below_the_valence_band_top_eV": {"300 K": [-0.13, -0.07, 0.0, 0.13], "600 K": [-0.3, -0.18, -0.06, 0.12], "900 K": [-0.49, -0.32, -0.13, 0.09]}, "conductivity_mass_in_electron_masses": {"300 K": [1.6, 1.6, 1.5, 1.3], "600 K": [1.4, 1.4, 1.4, 1.3], "900 K": [1.4, 1.3, 1.3, 1.3]}, "seebeck_mass_in_electron_masses": {"300 K": [3.0, 3.0, 2.9, 2.4], "600 K": [2.7, 2.7, 2.7, 2.5], "900 K": [2.6, 2.6, 2.6, 2.6]}, "highest_power_factor_over_relaxation_time_1e10_W_per_m_K2_s": {"300 K": 14, "600 K": 37, "900 K": 66}, "doping_at_that_power_factor_per_cm3": {"300 K": 3e+20, "600 K": 1e+21, "900 K": 1e+21}, "seebeck_coefficient_at_that_power_factor_microvolt_per_K": {"300 K": 147, "600 K": 132, "900 K": 175}, "gap_of_these_bands_eV": 1.6}, "ground_state": {"method": "r²SCAN", "program": "dft", "energy_above_hull_meV_per_atom": 50, "magnetic_order": "none"}, "notes_on_the_results": {"notes": ["The bands are r²SCAN's, corrected by a fit to HSE06's own levels at 57 k-points. Near the edges the fit misses a point that is left out of it by about 5 meV, on average.", "The bands have a gap of 1.60 eV, against a gap of 0.98 eV in r²SCAN with spin–orbit coupling. HSE06 places f bands only roughly, so these results would be unreliable if the narrow f bands of La lay near a band edge, which this calculation doesn't tell.", "Within 0.3 eV of their top, the valence bands have maxima at the zone-boundary point k = (1, 0, 0) (one valley), at Γ (one valley, 0.03 eV lower), at the zone-boundary point k = (1, 0, 0) (one valley, 0.15 eV lower) and at a point near k = (0.02, 0, 0.35) (2 valleys, 0.26 eV lower). Here k is in the reciprocal axes of the conventional cell. Valleys with a barrier of under 15 meV between them count as one.", "The undoped values hang on the gap, and the coefficient above all on the assumption that electrons and holes have the same relaxation time. At 900 K they hold only for a perfect crystal, since a real one's defects can outnumber so few carriers. At 900 K the coefficient can be tens of μV/K off, since the sums count no state over 18 kT from the Fermi level. At 300 and 600 K the gap is too wide for the sums to give them.", "The highest power factor is sought among the dopings of 10¹⁷ to 10²¹ per cm³ that give the coefficient the carriers' own sign, and leave the Fermi level within 0.5 eV of the gap. At 600 and 900 K it is still rising at one of those limits.", "The remaining notes are on the crystal's structure and ground state.", "The crystal's relaxation began in space group C2/m with 10 atoms in the primitive cell, and ended within 0.03 Å of the higher symmetry of space group Fmmm.", "The crystal lies 50 meV per atom above another structure of this formula, one from OQMD in space group P1.", "At its size, the gap in r²SCAN is typically 20 to 40% too narrow, by our tests, and can be under half the real one."]}, "run_times": {"this_property": ["r²SCAN+SOC single point with band energies, 8 runs (10 atoms, 4×4×4 k-mesh): from 9 s (bands at 14 k-points) to 25 s (bands at 143 k-points) on 16 vCPUs (AMD EPYC), summing to 2.4 min.", "Gaussian-process model of a hybrid's correction to the bands, 3 runs: 2 s each on 4 vCPUs (Intel Xeon), summing to 6 s.", "HSE06+SOC single point with band energies, 2 runs (10 atoms, 36 k-points, light settings): 55 s (bands at 19 k-points) and 67 s (bands at 24 k-points) on 16 vCPUs (AMD EPYC).", "BoltzTraP2, band interpolation and Boltzmann transport (10 atoms, 8 bands, 611 irreducible k-points): 8 s on 4 vCPUs (Intel Xeon).", "BoltzTraP2, band interpolation and search for valleys (10 atoms, 8 bands, 611 irreducible k-points): 5 s on 4 vCPUs (Intel Xeon).", "Together these used 72 vCPU-minutes."]}}